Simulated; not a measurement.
{"formula": "Rb2AgRhF6", "space_group": "Fm-3m", "property": "refractive index and optical absorption", "method": {"name": "r²SCAN by independent particles, moved to HSE06's gap, without excitons, local fields, phonons or spin–orbit coupling", "program": "dft", "known_error": "In our tests on 54 crystals with direct gaps over 1.2 eV, it missed the refractive index measured below the gap by 3% on average, while Abbe numbers were about a quarter too high, and absorption near the edge was often only half the measured."}, "notes": ["If this gap lies between the filled and the empty d levels of Rh, excitations within that shell can absorb light far below it.", "The onsets share the error of HSE06's gap. In our tests on 13 compounds of Ru, Rh or Os without moments, to which it gave under 2.3 eV, HSE06's gap was always wider than the measured one, by 0.35 eV on average.", "The remaining notes are on the crystal's structure and ground state.", "r²SCAN puts Cu's and Ag's filled d levels too high, so such a compound's gap is typically 1 to 2 eV too narrow, and can close."], "caution": "Some of these results are doubtful; see the notes after them.", "values": {"refractive_index_at_long_wavelengths": 1.69, "electronic_permittivity": 2.87, "refractive_index_at_589_nm": 1.74, "abbe_number": 22, "onset_of_direct_absorption_at_1_per_μm_eV": 4.6, "onset_above_band_gap_eV": 0.79, "onset_of_direct_absorption_at_10_per_μm_eV": 4.66, "direct_absorption_at_589_nm_per_μm": 0, "efficiency_of_an_ideal_solar_cell_0.5_μm_thick_by_direct_absorption_percent": 0.0}, "structure": {"cell": {"a": 8.677}, "sites": [["Rb", "8c", 0.25, 0.25, 0.25], ["Ag", "4a", 0, 0, 0], ["Rh", "4b", 0.5, 0.5, 0.5], ["F", "24e", 0.2703, 0, 0]], "relaxed_in": "r²SCAN", "starting_structure": "a calculated one from the Materials Project"}, "ground_state": {"method": "r²SCAN", "program": "dft", "energy_above_hull_meV_per_atom": 0, "magnetic_order": "none"}, "notes_on_the_results": {"notes": ["Every transition is moved up by 1.79 eV, which makes the least direct gap 3.85 eV, as in HSE06. The band gap in HSE06 is 3.80 eV, and without phonons nothing is absorbed between the two.", "The transition across r²SCAN's least direct gap, at X, is forbidden or nearly so: its Kane energy 2|p|²/m is under 0.01 eV. No transition at that point up to 3.0 eV higher has a mean Kane energy of 1 eV.", "Direct absorption that is under 1 per μm, but can still matter in a thick piece, begins at the least direct gap of 3.85 eV.", "Up to 11 eV, the mean ε₂, smoothed by 0.1 eV, has peaks of 6.2 at 5.0 eV, 0.67 at 8.1 eV and 3.6 at 9.7 eV.", "Spin–orbit coupling, which is left out, narrows the least direct gap by 0.12 eV, and may move the onsets by as much."]}, "run_times": {"this_property": ["HSE06 single point (10 atoms, 4×4×4 k-mesh): 7 s on 16 vCPUs (AMD EPYC).", "r²SCAN single point with independent-particle optics (10 atoms, 5×5×5 k-mesh, 87 bands, k·p interpolation between the k-points): 31 s on 4 vCPUs (Intel Xeon).", "r²SCAN single point with independent-particle optics (10 atoms, 5×5×5 k-mesh, 1 k-point for the optics, 21 empty bands): 13 s on 4 vCPUs (Intel Xeon).", "Together these used 4.8 vCPU-minutes."]}}